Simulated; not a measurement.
{"formula": "Na3Fe2PdO6", "space_group": "C2/m", "property": "refractive index and optical absorption", "method": {"name": "r²SCAN+U by independent particles, moved to HSE06's gap, without excitons, local fields, phonons or spin–orbit coupling", "program": "dft", "known_error": "We have no test on magnets, and in our tests on 54 other crystals with direct gaps over 1.2 eV, it missed the refractive index measured below the gap by 3% on average."}, "notes": ["In a magnet one shift for all transitions is crude, and those within an ion's own shell, which colour many such crystals, are missing.", "The onsets share the error of HSE06's gap. In our tests on 44 magnetic insulators of 3d metals, HSE06 missed the measured gap, mostly an edge of absorption, by 0.7 eV on average, and was usually too wide.", "The remaining notes are on the crystal's structure and ground state.", "r²SCAN+U can choose the wrong magnetic order, or give one to a crystal that really has none."], "caution": "Some of these results are doubtful; see the notes after them.", "values": {"refractive_index_at_long_wavelengths": 2.15, "electronic_permittivity": 4.64, "refractive_index_at_589_nm": 2.28, "refractive_index_at_589_nm_by_polarisation": {"perpendicular to the ab plane": 2.03, "along a": 2.37, "along b": 2.41}, "birefringence_at_long_wavelengths": 0.309, "birefringence_at_589_nm": 0.387, "abbe_number": null, "onset_of_direct_absorption_at_1_per_μm_eV": 2.74, "onset_above_band_gap_eV": 0.05, "onset_of_direct_absorption_at_10_per_μm_eV": 3.26, "direct_absorption_at_589_nm_per_μm": 0, "efficiency_of_an_ideal_solar_cell_0.5_μm_thick_by_direct_absorption_percent": 6.2}, "structure": {"cell": {"a": 5.407, "b": 9.059, "c": 5.678, "beta": 110.19}, "sites": [["Na", "2a", 0, 0, 0], ["Na", "4g", 0, 0.3358, 0], ["Fe", "4h", 0, 0.1632, 0.5], ["Pd", "2d", 0, 0.5, 0.5], ["O", "4i", 0.2121, 0, 0.7193], ["O", "8j", 0.2354, 0.3307, 0.6986]], "relaxed_in": "r²SCAN+U (U = 2.5 eV on Fe)", "starting_structure": "a calculated one from the Alexandria database"}, "ground_state": {"method": "r²SCAN+U", "program": "dft", "energy_above_hull_meV_per_atom": 36, "magnetic_order": "antiferromagnetic"}, "notes_on_the_results": {"notes": ["Every transition is moved up by 1.34 eV, which makes the least direct gap 2.71 eV, as in HSE06. The band gap in HSE06 is 2.69 eV, and without phonons nothing is absorbed between the two.", "The transition across r²SCAN+U's least direct gap is forbidden or nearly so: its Kane energy 2|p|²/m is under 0.01 eV. The first transition at that point whose mean Kane energy is 1 eV or more lies 2.83 eV higher.", "The polarisations' onsets lie close together: their spread, from where one reaches 1 per μm to where all do, is 0.04 eV.", "Up to 10 eV, the mean ε₂, smoothed by 0.1 eV, has peaks of 2.8 at 3.7 eV, 7.2 at 5.7 eV and 4.9 at 6.6 eV.", "The mean index rises by 0.1224 from 656 to 486 nm, for an Abbe number of 10.4, which doesn't count, since the crystal absorbs at or near those wavelengths.", "Sunlight (AM1.5G) offers 4.1 mA/cm² above the band gap of 2.69 eV, of which a film 500 nm thick on a mirror, with no reflection at its front, absorbs 2.8. With only the radiative loss of a perfect absorber with that gap, a film's efficiency would be 6.2%.", "HSE06 can hold up moments and open a false gap in a compound of a 4d or 5d metal that is really a metal, as many ruthenates and molybdates are.", "The remaining notes are on the crystal's structure and ground state.", "The crystal has moments on Pd, which has no U, and in our tests on such compounds the gap in r²SCAN+U was typically a third of HSE06's."]}, "run_times": {"this_property": ["HSE06 single point with band energies (24 atoms, 36 k-points, bands at 9 k-points, spin-polarised): 80 s on 16 vCPUs (Intel Xeon).", "r²SCAN+U single point with independent-particle optics (24 atoms, 147 k-points, 205 bands, k·p interpolation between the k-points, spin-polarised): 85 s on 16 vCPUs (Intel Xeon).", "r²SCAN+U single point with independent-particle optics (24 atoms, 147 k-points, 1 k-point for the optics, 60 empty bands, spin-polarised): 28 s on 16 vCPUs (Intel Xeon).", "Together these used 51 vCPU-minutes."]}}